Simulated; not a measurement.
{"formula": "ScAl7", "space_group": "Fm-3m", "property": "orbital make-up of the electronic states", "method": {"name": "r²SCAN, with Löwdin's projections of the states", "program": "our DFT code", "known_error": "In our tests on 61 crystals, our DFT code and VASP agreed within 0.05 eV on a centre and 1 point on a share nine times in ten, but another choice of orbitals often changes a share by 10 to 60% of itself, and typically moves a centre by 0.1 eV, or by 0.3 for an early metal's d and 0.7 for a metal's p."}, "notes": ["Our DFT code projects the states on free atoms' orbitals, made orthogonal by Löwdin's method, and our own script averages over energy, so counts and shares are approximate.", "A shell's centre is the mean energy of the middle 80% of its filled states, over all its element's atoms, and its marks are the means around their 10% and 90% points. Its count includes its share of the bonds, so a formally empty shell has one too.", "Energies are from the Fermi level, and states are counted down to −17 eV. A shell may have gaps between its marks, so its centre is a mean and needn't be a level. Weight in a distant band can pull a mark far out, and the centre too.", "Densities of states are of both spins, and are converged to about 5%, except beside narrow peaks and in dips. Those at the Fermi level are averaged over about 0.1 eV, so beside a steep edge they take in its tail.", "The rest of the states lies in shells that aren't named, such as most elements' outer s, or in no orbital, as between the atoms. Most metals' empty p shells aren't projected on, so their neighbours' counts and shares take in part of that weight.", "The d shell of Sc is wide enough to take in part of the neighbours' states, so its weight in the filled states and at the Fermi level can be too high."], "structure": {"cell": {"a": 8.113}, "sites": [["Sc", "4a", 0, 0, 0], ["Al", "4b", 0.5, 0.5, 0.5], ["Al", "24d", 0, 0.25, 0.25]], "relaxed_in": "r²SCAN", "starting_structure": "a calculated one from the Alexandria database"}, "values": {"filled_shells": {"Sc 3d": {"electrons_per_atom": 2.2, "centre_eV": -2.22, "lower_mark_eV": -5.5, "upper_mark_eV": -0.5}, "Al 3p": {"electrons_per_atom": 2.1, "centre_eV": -4.16, "lower_mark_eV": -8.5, "upper_mark_eV": -0.9}}, "states_at_the_fermi_level_per_eV_per_atom": 0.44, "mean_states_per_eV_per_atom_in_ranges_from_the_fermi_level": {"−1.5 to 0 eV": 0.32, "−0.3 to 0 eV": 0.38, "0 to 0.3 eV": 0.49, "0 to 1.5 eV": 0.51}, "shares_at_the_fermi_level_percent": {"Al 3p": 56, "Sc 3d": 18, "the rest": 27}, "states_at_the_fermi_level_per_eV_per_atom_of_its_element": {"Sc 3d": 0.62, "Al 3p": 0.28}}, "ground_state": {"method": "r²SCAN", "program": "our DFT code", "energy_above_hull_meV_per_atom": 58, "magnetic_order": "none"}, "notes_on_the_results": {"notes": ["Within 1.5 eV of the Fermi level the density of states, per eV and atom and averaged over about 0.1 eV, is highest (0.71) at +1.05 eV. Within 1.5 eV of the Fermi level it is lowest (0.27) at −0.45 eV."]}, "run_times": {"this_property": ["Our DFT code, r²SCAN single point with density of states (8 atoms, 8×8×8 k-mesh, 14×14×14 k-mesh for the density of states): 16 s on 4 vCPUs (AMD EPYC)."]}}